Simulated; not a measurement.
{"formula": "Sr2(VO)3(SeO3)5", "space_group": "Pnma", "property": "relaxed structure and ground state", "method": {"name": "PBE+U (U = 2.4 eV on V)", "program": "dft", "in_general": "The crystal is relaxed with density functional theory in a plane-wave PAW code, using PBE+U, with spin. That is PBE, a GGA functional, with Dudarev's U of 2.4 eV on V, 2.8 eV on Cr, 3.9 eV on Mn, 3.5 eV on Fe, 3.32 eV on Co, 6.2 eV on Ni, 4.38 eV on Mo and 6.2 eV on W. DFT starts from a learned potential's guess (PET-MAD or PET-OMat) where that lies near the starting structure, and from the starting structure too where the guess goes far. A few collinear magnetic orders are tried wherever a moment survives, and the relaxation keeps the starting symmetry unless such an order, or an order of the orbitals, lowers it. All this is at 0 K, for perfectly ordered crystals, without zero-point energy, spin–orbit coupling or long-range dispersion forces. Each U acts on the metal's d orbitals, made orthogonal to its neighbours' orbitals. The values are those that Wang et al. use (2021, Sci. Rep. 11, 15496), but we refitted V's, Cr's and Fe's to measured enthalpies, since theirs act on other orbitals and are too strong on these. With a U the d electrons can settle in several states. So where a magnetic ion's electrons have a choice of orbitals, or a magnet has little or no gap, the DFT code searches for the lowest state within the cell. Where its orbitals have less symmetry than the crystal, the atoms are free to follow.", "caveats": ["The reference energies of O₂, F₂, Cl₂ and each metal with a U, and most values of U, were fitted to measured formation enthalpies, which may have included this crystal's."]}, "caution": "Some of these results are doubtful; see the notes after them.", "structure": {"cell": {"a": 17.262, "b": 10.805, "c": 9.214}, "sites": [["Sr", "4c", 0.1905, 0.25, 0.1056], ["Sr", "4c", 0.2837, 0.25, 0.6338], ["V", "4c", 0.4816, 0.25, 0.523], ["V", "8d", 0.1591, 0.5075, 0.4623], ["Se", "4c", 0.0646, 0.25, 0.5982], ["Se", "8d", 0.0491, 0.0201, 0.1775], ["Se", "8d", 0.187, 0.518, 0.8114], ["O", "4c", 0.0449, 0.25, 0.7762], ["O", "4c", 0.4395, 0.25, 0.3662], ["O", "8d", 0.0627, 0.1146, 0.0249], ["O", "8d", 0.0865, 0.6006, 0.4545], ["O", "8d", 0.0894, 0.6176, 0.116], ["O", "8d", 0.1242, 0.0848, 0.2751], ["O", "8d", 0.1335, 0.1299, 0.5962], ["O", "8d", 0.2169, 0.5689, 0.6392], ["O", "8d", 0.239, 0.6189, 0.9139], ["O", "8d", 0.2513, 0.1055, 0.8491]], "relaxed_in": "PBE+U (U = 2.4 eV on V)", "starting_structure": "a measured one from the Crystallography Open Database", "before_relaxation": {"space_group": "Pnma", "cell": {"a": 16.921, "b": 10.644, "c": 9.059}, "sites": [["Sr", "4c", 0.191, 0.25, 0.1143], ["Sr", "4c", 0.2824, 0.25, 0.6449], ["V", "4c", 0.4794, 0.25, 0.5207], ["V", "8d", 0.1593, 0.5076, 0.4694], ["Se", "4c", 0.0628, 0.25, 0.6036], ["Se", "8d", 0.0471, 0.0187, 0.1825], ["Se", "8d", 0.1854, 0.5195, 0.8214], ["O", "4c", 0.044, 0.25, 0.7813], ["O", "4c", 0.4323, 0.25, 0.368], ["O", "8d", 0.0604, 0.1154, 0.0331], ["O", "8d", 0.0889, 0.6065, 0.4646], ["O", "8d", 0.0898, 0.6157, 0.1191], ["O", "8d", 0.1215, 0.0827, 0.2831], ["O", "8d", 0.1302, 0.1305, 0.6005], ["O", "8d", 0.2172, 0.5653, 0.6505], ["O", "8d", 0.2394, 0.6199, 0.9219], ["O", "8d", 0.2482, 0.1059, 0.8604]]}}, "values": {"volume_Å3_per_atom": 15.34, "density_g_per_cm3": 3.91, "formation_energy_eV_per_atom": -1.946, "band_gap_eV": 2.5, "least_direct_gap_eV": 2.5, "magnetic_order": "antiferromagnetic", "net_spin_moment_μB_per_formula_unit": 0.0, "largest_atomic_spin_moment_μB": 0.71}, "measured": ["The calculation began from the structure of COD 4317369 (Zhang et al., Inorganic Chemistry, 2010, doi:10.1021/ic1020737)."], "notes_on_the_results": {"notes": ["Relaxed Sr₂(VO)₃(SeO₃)₅: space group Pnma, 112 atoms in the primitive cell, 15.34 Å³ per atom, 3.91 g/cm³", "Neighbours: Sr1 has 8 O at 2.55 to 3.02 Å [distorted SrO₈ cube; 2 more O at 3.40 Å]. Sr2 has 8 O at 2.50 to 2.92 Å [distorted SrO₈ cube]. V1 and V2 have 6 O (1 at 1.61 to 1.62 and 5 at 1.98 to 2.27 Å) [VO₆ octahedron, uneven bonds, angles 69 to 109°]. Se1, Se2 and Se3 have 3 O at 1.68 to 1.77 Å [SeO₃ trigonal pyramid]. O1 has 1 Se at 1.68 Å and 1 V at 2.15 Å (Se–O–V 161°). O2 and O4 have 1 V at 1.61 to 1.62 Å. O3, O5, O6 and O7 have 1 Se at 1.73 to 1.76 Å, 1 V at 1.98 to 2.08 Å (Se–O–V 117 to 135°) and 1 Sr at 2.62 to 2.92 Å. O8 has 1 Se at 1.76 Å, 1 V at 2.02 Å (Se–O–V 119°) and 1 Sr at 2.55 Å. O9 has 1 Se at 1.70 Å, 1 V at 2.27 Å and 1 Sr at 2.50 Å. O10 has 1 Se at 1.77 Å, 1 V at 2.14 Å (Se–O–V 100°) and 2 Sr at 2.59 and 3.02 Å. The shortest Sr–V distance is 3.57 Å.", "Formation energy: −1.946 eV per atom, from fcc Sr (space group Fm-3m), V's fitted energy, trigonal Se (space group P3_121) and O₂'s fitted energy.", "Magnetism: undecided, since the lowest states are too close to rank with confidence. One has a net moment of 1.0 μB per formula unit, and the results here are for another, which is antiferromagnetic, with no net moment. Spins are opposed in all of the V2–V2 pairs at 5.24 Å and in half of the V1–V2 pairs at 5.40 Å. The moments within atomic spheres, whose radii are about 0.4 of each atom's shortest bond and so grow with it, are V1 ±0.71, V2 ±0.70, O2 ±0.10, O4 ±0.10 μB. A doubled cell would be over our limit of 160 atoms, so spins that are one cell apart were parallel in every start.", "This is the lowest state found from 52 collinear starts. On the structure relaxed from parallel spins, rougher runs with fewer k-points give the states these energies in meV per V, by the share of pairs that are opposed: this order (all of V2–V2 at 5.24 Å, half of V1–V2 at 5.40 Å and all of V2–V2 at 5.54 Å), −1.0; all of V2–V2 at 5.24 Å, half of V1–V2 at 5.40 Å and none of V2–V2 at 5.54 Å, −0.9; half of V2–V2 at 5.24 Å, 3/4 of V1–V2 at 5.40 Å and half of V2–V2 at 5.54 Å, −0.9; parallel, 0. With the full k-points, and relaxed only where that promised a gain, this state lies 1.0 meV per V below parallel spins. Relaxing this order promised next to no gain, so its structure is the one to which the parallel start relaxed. The gap depends on the order: in PBE+U and on the same k-points, the other state, with a net moment of 1.0 μB per formula unit, has a gap that is 0.14 eV narrower. In the rougher runs, an opposed order at −1.0 meV per V has a gap in PBE+U that is 0.22 eV wider than parallel spins'. The list leaves out further states, from −0.8 up.", "Occupations of the d shells' natural orbitals, out of 1 for each spin, with U = 2.4 eV on V: V1, majority 0.99, 0.38, 0.29 × 2, 0.23 and minority 0.33, 0.23 × 2, 0.21, 0.07; V2, majority 0.99, 0.38, 0.31, 0.30, 0.23 and minority 0.33, 0.25, 0.24, 0.21, 0.07.", "These electrons may settle in several states, and this is the lowest that a search found in this cell.", "Band gap (PBE+U): 2.50 eV, direct, at Γ. The valence bands are as high at a point near k = (0, 0, 0.33), to within 0.01 eV. Here k is in the reciprocal axes of the conventional cell."]}, "run_times": {"this_calculation": ["The learned potential PET-OMat, first guess at the structure, which DFT may not use (112 atoms): 34 s on 4 vCPUs (AMD EPYC).", "PBE+U single point, 60 runs (112 atoms, spin-polarised): from 23 s (4 k-points, light settings) to 6.1 min (24 k-points) on 16 vCPUs, summing to 54 min.", "PBE+U single point (112 atoms, 4 k-points, light settings): 41 s on 4 vCPUs (AMD EPYC).", "PBE+U search for the lowest filling of the orbitals (112 atoms, 2 k-points, spin-polarised, light settings): 3.0 min on 4 vCPUs (AMD EPYC).", "PBE+U search for the lowest filling of the orbitals (112 atoms, 2 k-points, spin-polarised, light settings): 43 s on 16 vCPUs (AMD EPYC).", "PBE+U relaxation (112 atoms, 8 k-points, spin-polarised, 8 steps): 2.2 min on 16 vCPUs (AMD EPYC).", "PBE+U single point with band energies, 2 runs (112 atoms, 24 k-points, spin-polarised): 5.6 min (bands at 29 k-points) and 7.2 min (bands at 38 k-points) on 16 vCPUs (AMD EPYC).", "Together these used 19 vCPU-hours."]}}